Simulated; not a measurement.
{"formula": "NbIBrCl2", "space_group": "Immm", "property": "effective masses", "method": {"name": "r²SCAN+rVV10 without spin–orbit coupling or phonons, as the bare bands' conductivity masses, averaged over each edge's carriers at 300 K", "program": "The DFT code and BoltzTraP2 26.3.1", "known_error": "We have no test on bands as narrow as its holes', whose masses depend strongly on the functional, and whose real carriers often hop as small polarons, while in our tests the electrons' masses of 12 semiconductors were 8% off HSE06's."}, "notes": ["A carrier's mass is the harmonic mean over directions.", "The distance to the next band is the least at one k-point, among the states within 0.1 eV of the edge.", "Spin–orbit coupling on its heavy atoms can change the masses markedly.", "Values are capped at 50 mₑ. A heavier mass is only rough, and the interpolation's noise can make it far too light.", "The remaining notes are on the crystal's structure and ground state.", "The gap of a halide in r²SCAN+rVV10 is typically 25 to 35% too narrow, by our tests."], "structure": {"cell": {"a": 7.35, "b": 8.098, "c": 9.613}, "sites": [["Nb", "4e", 0.2926, 0, 0], ["I", "4i", 0, 0, 0.2026], ["Br", "4j", 0.5, 0, 0.2158], ["Cl", "8n", 0.2639, 0.2847, 0]], "relaxed_in": "r²SCAN+rVV10", "starting_structure": "a calculated one from the Open Quantum Materials Database"}, "values": {"electron_mass_mₑ": 2.9, "electron_masses_by_direction_mₑ": {"along c": 2.0, "along a": 3.5, "along b": 3.8}, "electron_density_of_states_mass_mₑ": 3.9, "effective_density_of_conduction_states_at_300_K_per_cm3": 1.9e+20, "conduction_bottom_at": "Γ", "distance_to_the_next_conduction_band_eV": 0.24, "hole_mass_mₑ": 7.4, "hole_masses_by_direction_mₑ": {"along a": 2.9, "along c": 22, "along b": "over 50"}, "hole_density_of_states_mass_mₑ": 15, "effective_density_of_valence_states_at_300_K_per_cm3": 1.4e+21, "valence_top_at": "Γ", "distance_to_the_next_valence_band_eV": 0.21}, "ground_state": {"method": "r²SCAN+rVV10", "program": "dft", "energy_above_hull_meV_per_atom": 3, "magnetic_order": "none"}, "notes_on_the_results": {"notes": ["Holes, whose edge lies at Γ: 2.93 mₑ along a, 22.1 along c and 58 along b, with a harmonic mean of 7.43. Their density-of-states mass, with all bands and valleys, is 14.9 mₑ. At the edge's own wavevector, the next band lies 0.22 eV lower. Among the states within 0.1 eV of the edge, that vertical distance falls to about 0.21 eV."]}, "run_times": {"this_property": ["r²SCAN+rVV10 single point with band energies, 2 runs (10 atoms, 45 k-points): 9 s (bands at 2 k-points) and 18 s (bands at 38 k-points) on 4 vCPUs (Intel Xeon).", "r²SCAN+rVV10 single point with band energies, 4 runs (10 atoms, 45 k-points): from 4 s (bands at 96 k-points) to 21 s (bands at 320 k-points) on 16 vCPUs, summing to 57 s.", "BoltzTraP2, band interpolation and Boltzmann transport (10 atoms, 5 bands, 338 irreducible k-points): 4 s on 4 vCPUs (Intel Xeon).", "Together these used 17 vCPU-minutes."]}}